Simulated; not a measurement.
{"formula": "Ca2NiIr4Ge3", "space_group": "P-4m2", "property": "plasma frequency and Fermi velocity", "method": {"name": "r²SCAN", "program": "The DFT code and BoltzTraP2 26.3.1", "known_error": "In our tests on 28 metals, its plasma frequencies missed the measured ones by 13% in the median and were mostly too high, most of all in the magnets Fe and FeSn, at 1.7 and 2.6 times the measured."}, "notes": ["BoltzTraP2 interpolated the bands from 288 irreducible k-points. The sums over the Fermi surface are at 300 K, without spin–orbit coupling. The plasma frequency is Drude's, unscreened. All electrons are taken to have one mean free path λ, which isn't calculated. Correlations that make electrons heavier are left out.", "These are the figures of the magnetic order that is given, and can change much with that order."], "caution": "The crystal's structure or ground state is in some doubt; see the notes after the results.", "values": {"plasma_frequency_eV": 2.7, "rms_fermi_velocity_1e5_m_per_s": 3.58, "resistivity_times_mean_free_path_1e-16_ohm_m2": 26.4, "lowest_plasma_frequency_eV": 2.28, "highest_plasma_frequency_eV": 2.89, "resistivity_times_mean_free_path_along_best_axis_1e-16_ohm_m2": 24.8, "resistivity_times_mean_free_path_along_worst_axis_1e-16_ohm_m2": 30.3, "spin_polarisation_of_current_percent": -11}, "structure": {"cell": {"a": 4.148, "c": 10.151}, "sites": [["Ca", "2g", 0, 0.5, 0.2471], ["Ni", "1a", 0, 0, 0], ["Ir", "1c", 0.5, 0.5, 0.5], ["Ir", "1d", 0, 0, 0.5], ["Ir", "2g", 0, 0.5, 0.8708], ["Ge", "1b", 0.5, 0.5, 0], ["Ge", "2g", 0, 0.5, 0.6317]], "relaxed_in": "r²SCAN", "starting_structure": "a calculated one from the Alexandria database"}, "ground_state": {"method": "r²SCAN", "program": "dft", "energy_above_hull_meV_per_atom": 37, "magnetic_order": "ferromagnetic", "kind_of_order_is_decided_in_this_method": false}, "notes_on_the_results": {"notes": ["The plasma frequency is 2.89 eV in the ab plane and 2.28 along c, with a root mean square of 2.70.", "The resistivity times λ is 24.8 × 10⁻¹⁶ Ω m² in the ab plane and 30.3 along c, with a harmonic mean of 26.4.", "The mean plasma frequency is 1.80 eV for the majority spin and 2.01 eV for the minority spin, which add in squares. In these sums the two spins have 0.16 and 0.22 states per eV and atom, with root-mean-square velocities of 3.66 and 3.53 × 10⁵ m/s. With one relaxation time, the current's spin polarisation is 11%, in favour of the minority spin.", "The remaining notes are on the crystal's structure and ground state.", "The magnetic order is undecided, since the lowest states are too close to rank with confidence. DFT often gives a metal weak moments that the real one lacks, so this one's may not be real."]}, "run_times": {"this_property": ["r²SCAN single point with band energies, 5 runs (10 atoms, 576 k-points, spin-polarised): from 26 s (bands at 50 k-points) to 63 s (bands at 288 k-points) on 16 vCPUs (AMD EPYC), summing to 4.0 min.", "BoltzTraP2, band interpolation and Boltzmann transport, 3 runs (10 atoms, 17 bands): from 6 s (50 irreducible k-points) to 6 s (288 irreducible k-points) on 4 vCPUs (Intel Xeon), summing to 18 s.", "Together these used 66 vCPU-minutes."]}}